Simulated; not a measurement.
{"material": "amorphous SiO₂/largely crystalline HfO₂ with an oxide layer of 75% Sr and 25% Te", "family": "dipole layers between amorphous silica and largely crystalline hafnia", "design": {"dopant": "Te", "codopant": "Sr", "share": 75}, "added_cations_1e14_per_cm2": {"Sr": 5.44, "Te": 1.81}, "method": "Learned potentials made this structure. NEP89 quenched the two films, and PET-MAD relaxed them, and then, with every mass set to 25 u, melted the middle of the stack at 5000 K, held it at 3200 K for 4.5 ps, cooled it to 1400 K in 9 ps and then to 100 K, and relaxed it. r²SCAN at 500 eV (PAW, Γ point, dipole correction) then relaxed it for up to 12 steps, towards 0.12 eV/Å. Atoms tagged 0 stayed where the potentials put them, and those tagged 2 moved as one body. The undoped stacks' and crystalline oxides' values were calculated beforehand in the DFT code, with the same PAW files. A threshold shift is the vacuum step of a blank, which is the same stack with a layer of HfO₂, less this stack's.", "check_against_measurements": "This method missed its check: for six elements, differences between mean shifts were 0.32 V off, where 0.25 was allowed and predicting no change gives 0.44. That supports a large change's direction, and not its size. The other quantities are unchecked. Measured with Sr alone, in other stacks: the most negative of five caps of unknown dose (Kirsch et al., Applied Physics Letters, 2008), whose shifts were 0.25 to 0.6 V in size (Sivasubramani et al., VLSI Symposium 2007). No measured shift was compared for Te.", "limits": "There is no silicon channel, gate metal or fixed charge, and the layer was put at the interface by hand. The potentials have no explicit long-range electrostatics. PET-MAD's energies favour large dipoles more than r²SCAN's do, so it probably exaggerates differences between layers. The slab's free faces can set its gap. The melt's height is fixed by an assumed volume for each oxide, which the added thickness mostly repeats.", "note": "This is one small glass. Its step scatters from glass to glass by 0.6 to 1.2 V, depending on the layer, so only the mean of many is a prediction. A state's shares are as the DFT code divides it among the atoms, and another division would give other shares.", "zero_of_the_shifts": "The blank only adds HfO₂ to HfO₂, which should shift nothing, yet its vacuum step lies 0.26 ± 0.05 V from that of the stack with no layer, for an unknown cause. So the zero of these shifts is unsure by about that much, and those from the blank were mostly more negative than the measured ones.", "threshold_shift_of_all_cells_V": {"mean": -1.175, "standard_error": 0.09, "cells": 128, "mean_from_the_stack_with_no_layer": -0.911}, "r2SCAN": {"vacuum_step_hafnia_less_silica_eV": -0.269, "slab_gap_eV": 3.761, "highest_filled_state_shares": {"O": 0.81, "Si": 0.01, "Hf": 0.03, "Sr": 0.02, "Te": 0.13}, "lowest_empty_state_shares": {"O": 0.45, "Si": 0.01, "Hf": 0.06, "Sr": 0.06, "Te": 0.43}, "threshold_shift_V": -1.375, "largest_force_left_eV_per_angstrom": 0.334, "dopants": {"Sr": {"effective_coordination_number": 4.92, "oxygen_bond_angstrom": 2.528, "share_of_its_oxygens_on_Si": 0.5, "share_of_its_oxygens_on_Hf": 0.46}, "Te": {"effective_coordination_number": 3.32, "oxygen_bond_angstrom": 1.912, "share_of_its_oxygens_on_Si": 0.14, "share_of_its_oxygens_on_Hf": 0.57}}, "Si_O_Si_bridges": 44, "oxygens_on_one_Si": 8, "O_O_bonds": 0}, "structure_from_the_learned_potentials": {"cell_angstrom": [10.5, 10.5, 29.0], "elements": "O Si Si O O Si Si O O Si O O Si O O O O O Si O O O O O O O O O Si O O Si O O O Si Si O O O Si O O O Si O O Si O O Si Si Si O Si O O O O Si O O Si Si Si O Si Si O O O O O O Hf O Hf Hf O O O O Hf Hf O Hf O O O O O O Hf Hf O O Hf Hf O O Hf O O Hf Hf O O O O Hf Hf O O Hf O O Hf O O O O O Hf O O Hf O Hf O Hf O O O O Hf O O O Hf O O O O Hf Sr O O O Sr Te Sr Sr O Sr O O O O Sr O O Te", "tags": "011101000001011010001111010101010000000011110111101000111001010111011001112211222121221112221211221122122221111211211122121212111222221211221121111111111111111111", "positions_angstrom": [[0.079, 10.281, 7.546], [8.617, 4.782, 15.114], [6.778, 5.548, 10.016], [1.273, 4.067, 9.792], [1.404, 2.57, 7.342], [6.177, 3.487, 8.815], [5.028, 10.358, 6.91], [2.867, 2.865, 5.232], [10.083, 4.404, 7.566], [9.795, 4.608, 5.954], [2.537, 8.238, 8.314], [7.171, 3.917, 10.165], [1.362, 2.436, 5.721], [8.915, 8.298, 11.772], [5.003, 0.205, 10.948], [9.0, 10.304, 5.387], [7.918, 6.66, 9.898], [5.268, 10.115, 8.489], [1.043, 3.939, 8.142], [8.203, 4.44, 5.603], [8.877, 9.082, 9.147], [5.664, 5.986, 11.155], [9.87, 2.914, 11.648], [0.986, 9.285, 9.968], [4.459, 1.349, 6.607], [0.479, 0.536, 11.82], [0.972, 0.906, 5.33], [4.332, 8.104, 10.266], [0.024, 10.211, 5.908], [0.713, 5.091, 12.119], [4.045, 9.175, 6.377], [4.231, 1.631, 10.615], [6.815, 3.069, 7.386], [0.403, 8.743, 5.387], [2.076, 5.134, 7.747], [9.358, 0.05, 8.598], [3.682, 5.298, 7.969], [0.218, 3.483, 5.194], [10.279, 6.094, 5.504], [7.656, 1.917, 5.267], [4.18, 6.552, 10.725], [2.702, 1.026, 10.273], [8.643, 6.34, 15.398], [0.978, 2.934, 13.851], [0.621, 7.326, 6.127], [3.638, 5.536, 9.561], [4.325, 2.527, 11.91], [5.286, 9.435, 9.99], [6.708, 8.91, 10.49], [2.228, 7.192, 5.917], [1.748, 10.374, 11.012], [4.264, 2.882, 6.078], [7.805, 0.562, 6.132], [8.265, 0.832, 7.677], [9.603, 1.324, 11.419], [5.09, 2.422, 9.397], [5.949, 5.147, 8.647], [6.435, 10.212, 6.128], [4.238, 3.925, 7.335], [1.608, 5.37, 10.775], [4.31, 6.599, 7.216], [0.989, 6.738, 10.082], [3.308, 7.849, 6.926], [0.033, 3.756, 12.877], [1.101, 7.966, 8.98], [9.571, 1.094, 9.794], [7.058, 3.302, 5.815], [8.178, 8.251, 10.38], [2.892, 6.145, 11.661], [5.545, 3.432, 5.198], [0.199, 7.421, 7.712], [9.2, 4.374, 13.621], [9.801, 7.281, 20.168], [7.029, 0.313, 19.792], [4.234, 3.781, 22.28], [0.352, 3.784, 23.755], [5.853, 9.011, 19.592], [3.291, 7.171, 18.338], [5.649, 5.536, 21.798], [3.12, 5.531, 21.992], [2.794, 0.28, 23.803], [7.675, 0.498, 16.081], [6.897, 2.03, 23.381], [0.575, 5.571, 19.635], [8.371, 5.531, 21.993], [6.898, 9.03, 23.381], [7.035, 5.1, 17.6], [4.826, 3.596, 16.196], [4.502, 3.861, 20.166], [8.043, 7.28, 23.805], [5.603, 3.784, 23.753], [5.646, 2.034, 21.795], [3.193, 3.77, 18.567], [1.649, 9.029, 23.382], [9.167, 3.705, 16.203], [9.776, 3.675, 20.1], [1.648, 5.53, 23.383], [4.235, 7.281, 22.282], [2.091, 5.423, 18.165], [6.921, 9.186, 17.901], [1.648, 2.03, 23.381], [0.352, 0.284, 23.754], [7.154, 2.154, 17.941], [9.485, 3.781, 22.281], [9.484, 7.283, 22.281], [0.352, 7.286, 23.757], [0.398, 2.035, 21.797], [1.7, 0.088, 19.319], [2.069, 2.156, 17.881], [5.917, 1.684, 16.209], [5.948, 5.548, 19.712], [3.121, 9.03, 21.993], [9.764, 5.369, 18.219], [8.633, 3.7, 18.316], [8.044, 0.28, 23.803], [1.771, 3.679, 19.957], [8.213, 0.222, 18.054], [1.993, 10.037, 15.211], [2.793, 7.278, 23.805], [3.12, 2.033, 21.992], [4.329, 0.579, 16.408], [8.37, 9.032, 21.993], [3.462, 0.47, 18.275], [2.794, 3.78, 23.806], [4.418, 7.146, 20.117], [9.484, 0.282, 22.28], [4.492, 0.382, 20.102], [6.006, 2.085, 19.756], [9.764, 0.336, 20.205], [4.233, 0.282, 22.28], [5.602, 0.285, 23.754], [0.399, 5.536, 21.798], [8.37, 2.032, 21.991], [5.602, 7.284, 23.756], [0.282, 9.075, 19.67], [0.398, 9.034, 21.797], [9.746, 9.369, 17.972], [1.638, 7.564, 19.34], [6.899, 5.53, 23.382], [5.649, 9.034, 21.798], [6.925, 7.238, 19.642], [7.121, 3.858, 19.844], [8.044, 3.78, 23.805], [0.616, 1.935, 19.64], [7.057, 9.949, 13.793], [4.174, 9.038, 18.36], [3.187, 7.545, 16.344], [5.872, 1.518, 14.251], [6.823, 2.982, 12.64], [5.745, 5.225, 16.184], [0.335, 1.846, 15.92], [3.484, 1.082, 13.794], [9.759, 1.93, 18.122], [0.578, 7.837, 12.441], [4.62, 5.522, 18.055], [4.622, 2.173, 18.315], [6.99, 4.316, 14.901], [8.288, 0.946, 12.246], [8.481, 7.3, 17.625], [2.466, 9.539, 12.159], [4.626, 9.144, 14.25], [2.945, 8.484, 14.715]]}, "structure_after_r2SCAN": {"cell_angstrom": [10.5, 10.5, 29.0], "elements": "O Si Si O O Si Si O O Si O O Si O O O O O Si O O O O O O O O O Si O O Si O O O Si Si O O O Si O O O Si O O Si O O Si Si Si O Si O O O O Si O O Si Si Si O Si Si O O O O O O Hf O Hf Hf O O O O Hf Hf O Hf O O O O O O Hf Hf O O Hf Hf O O Hf O O Hf Hf O O O O Hf Hf O O Hf O O Hf O O O O O Hf O O Hf O Hf O Hf O O O O Hf O O O Hf O O O O Hf Sr O O O Sr Te Sr Sr O Sr O O O O Sr O O Te", "tags": "011101000001011010001111010101010000000011110111101000111001010111011001112211222121221112221211221122122221111211211122121212111222221211221121111111111111111111", "positions_angstrom": [[0.079, 10.281, 7.546], [8.963, 5.174, 14.794], [6.751, 5.567, 9.907], [1.355, 4.061, 9.757], [1.404, 2.57, 7.342], [6.114, 3.46, 8.794], [5.028, 10.358, 6.91], [2.867, 2.865, 5.232], [10.083, 4.404, 7.566], [9.795, 4.608, 5.954], [2.537, 8.238, 8.314], [7.186, 3.956, 10.052], [1.362, 2.436, 5.721], [8.948, 8.171, 11.663], [5.107, 0.245, 10.974], [9.0, 10.304, 5.387], [7.86, 6.686, 9.699], [5.268, 10.115, 8.489], [1.043, 3.939, 8.142], [8.203, 4.44, 5.603], [8.828, 9.089, 9.074], [5.707, 6.015, 11.095], [10.048, 2.921, 11.517], [0.907, 9.343, 9.851], [4.459, 1.349, 6.607], [0.484, 0.493, 11.846], [0.972, 0.906, 5.33], [4.391, 8.146, 10.219], [0.024, 10.211, 5.908], [0.966, 5.055, 12.018], [4.045, 9.175, 6.377], [4.212, 1.605, 10.671], [6.815, 3.069, 7.386], [0.403, 8.743, 5.387], [2.076, 5.134, 7.747], [9.358, 0.05, 8.598], [3.682, 5.298, 7.969], [0.218, 3.483, 5.194], [10.279, 6.094, 5.504], [7.656, 1.917, 5.267], [4.227, 6.627, 10.741], [2.733, 0.873, 10.385], [9.481, 6.687, 14.881], [1.143, 2.951, 13.736], [0.621, 7.326, 6.127], [3.532, 5.597, 9.592], [4.279, 2.605, 11.881], [5.336, 9.48, 9.996], [6.747, 8.942, 10.52], [2.228, 7.192, 5.917], [1.687, 10.226, 11.041], [4.264, 2.882, 6.078], [7.805, 0.562, 6.132], [8.265, 0.832, 7.677], [9.689, 1.346, 11.362], [5.051, 2.4, 9.398], [5.797, 5.123, 8.635], [6.435, 10.212, 6.128], [4.238, 3.925, 7.335], [1.83, 5.418, 10.665], [4.31, 6.599, 7.216], [1.062, 6.753, 10.075], [3.308, 7.849, 6.926], [0.247, 3.761, 12.712], [1.099, 7.973, 8.984], [9.62, 1.105, 9.755], [7.058, 3.302, 5.815], [8.184, 8.225, 10.296], [3.016, 6.219, 11.715], [5.545, 3.432, 5.198], [0.199, 7.421, 7.712], [9.409, 4.471, 13.352], [10.115, 7.717, 19.841], [7.313, 0.744, 19.602], [4.552, 4.219, 21.975], [0.671, 4.222, 23.45], [6.183, 9.426, 19.316], [3.601, 7.607, 18.013], [5.968, 5.974, 21.493], [3.438, 5.969, 21.687], [3.112, 0.718, 23.498], [8.137, 0.97, 15.875], [7.216, 2.468, 23.076], [0.882, 6.012, 19.326], [8.69, 5.97, 21.688], [7.217, 9.468, 23.076], [7.372, 5.621, 17.176], [5.28, 3.959, 15.798], [4.827, 4.279, 19.868], [8.362, 7.718, 23.5], [5.921, 4.222, 23.448], [5.965, 2.472, 21.49], [3.489, 4.189, 18.311], [1.967, 9.467, 23.077], [9.301, 4.058, 15.909], [10.09, 4.116, 19.783], [1.967, 5.968, 23.078], [4.554, 7.719, 21.977], [2.415, 5.842, 17.889], [7.3, 9.66, 17.658], [1.967, 2.468, 23.076], [0.671, 0.722, 23.449], [7.513, 2.544, 17.747], [9.804, 4.219, 21.976], [9.803, 7.721, 21.976], [0.67, 7.724, 23.452], [0.716, 2.473, 21.492], [2.018, 0.505, 19.095], [2.421, 2.553, 17.685], [6.298, 2.007, 16.052], [6.253, 6.008, 19.419], [3.439, 9.468, 21.688], [10.089, 5.807, 17.886], [8.955, 4.143, 18.008], [8.362, 0.718, 23.498], [2.08, 4.126, 19.696], [8.589, 0.658, 17.977], [2.05, 10.515, 14.981], [3.112, 7.716, 23.5], [3.438, 2.471, 21.687], [4.69, 0.903, 16.196], [8.689, 9.47, 21.688], [3.779, 0.893, 18.044], [3.113, 4.218, 23.501], [4.746, 7.557, 19.809], [9.803, 0.72, 21.975], [4.793, 0.873, 19.816], [6.307, 2.551, 19.475], [10.019, 0.76, 19.852], [4.552, 0.72, 21.975], [5.92, 0.723, 23.448], [0.718, 5.974, 21.493], [8.689, 2.47, 21.686], [5.92, 7.722, 23.451], [0.626, 9.496, 19.369], [0.717, 9.472, 21.492], [10.127, 9.816, 17.647], [1.959, 7.997, 19.021], [7.218, 5.968, 23.077], [5.968, 9.472, 21.493], [7.262, 7.663, 19.298], [7.428, 4.344, 19.496], [8.363, 4.218, 23.5], [0.951, 2.38, 19.328], [6.855, 10.204, 13.43], [4.511, 9.463, 18.132], [3.406, 8.121, 16.097], [6.137, 1.895, 14.103], [7.112, 3.292, 12.554], [5.989, 5.674, 15.867], [0.013, 1.654, 15.487], [3.558, 1.825, 14.065], [10.102, 2.377, 17.818], [0.317, 7.42, 12.79], [4.93, 5.914, 17.723], [4.98, 2.619, 17.97], [7.312, 5.092, 14.495], [8.333, 1.095, 12.159], [8.857, 7.754, 17.274], [2.272, 9.188, 12.09], [4.526, 9.618, 13.877], [2.898, 8.933, 14.42]]}, "run_times": ["melt and quench of 2 cells with the learned potential PET-MAD, 64 runs (162 atoms): 2,706 to 5,179 s each on 4 vCPUs (AMD EPYC, Intel Xeon).", "r²SCAN relaxation, 128 runs (162 atoms): 121 to 1,333 s each on 16 vCPUs (AMD EPYC, Intel Xeon).", "HSE06 single point, 4 runs (162 atoms): 609 to 1,243 s each on 16 vCPUs (AMD EPYC, Intel Xeon)."]}